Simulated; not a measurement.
{"material": "P6₃/mmc AuSn(10-11) on Fm-3m TiC(100)", "family": "joints between two conductors", "design": {"substrate": "TiC", "film": "AuSn", "fit": 1}, "method": "One abrupt interface between two stoichiometric slabs in vacuum, at 0 K, with the film strained to the substrate. Each crystal was relaxed beforehand in r²SCAN+rVV10 in VASP. The learned potential PET-MAD ranked its faces and endings, and with D3 chose the arrangement, and but for a ferromagnet set the film's thinning and inner displacements and each slab's far face, which DFT holds as they are. r²SCAN+rVV10 in our DFT code (PAW, 480 eV, dipole correction) relaxed up to 6 Å on each side of the interface, and the same atoms of each slab alone, for up to three pairs of endings. The values are those of the pair with the highest work of separation less what its two cuts cost in the potential.", "check_against_measurements": {"summary": "The works were compared with published values for 30 pairs. The 6 pairs of solid elements, whose values rest on estimated surface energies, were 0.27 J/m² off (root mean square), but the 24 of a metal on a carbide, nitride or boride, mostly measured as liquid drops and then raised by 28% (the median by which the solid metals' calculated surface energies exceed their liquids' measured surface tensions), were 1.3 J/m² too high on average, and their differences hardly beat predicting none (1.15 against 1.26 J/m²). The work functions of 41 faces, nearly all of elements, were 0.31 eV off, and 0.11 eV too low on average. Works between other compounds, and the distance, are unchecked. About a fifth of the library was added after this comparison: most of its magnets, ordered alloys and semimetals, every crystal of over 24 atoms, and those with Pr, Nd or a noble gas.", "properties": {"work of separation": {"bar": "missed, with an error in a change of 1.18 J/m², against a bar of 0.45 and 1.44 for predicting no change", "least_change_taken_as_resolved": "1.45 J/m²"}, "contact potential": {"bar": "missed, with an error in a change of 0.41 eV, against a bar of 0.30 and 0.82 for predicting no change", "least_change_taken_as_resolved": "0.45 eV"}}}, "warnings": ["Nothing tests whether the two crystals would react, or whether this interface could be grown. Other faces, endings or oxygen contents can give very different values."], "caution": "Some of these results are doubtful; see the notes after them.", "substrate": {"formula": "TiC", "space_group": "Fm-3m", "lattice_lengths_A": [4.326, 4.326, 4.326], "face": "(100)", "cells_in_the_ending": 1, "outer_planes_before_relaxing": "TiC, TiC at 2.2 Å", "bare_work_function_eV": 4.64}, "film": {"formula": "AuSn", "space_group": "P6_3/mmc", "lattice_lengths_A": [4.334, 4.334, 5.586], "face": "(10-11)", "cells_in_the_ending": 1, "outer_planes_before_relaxing": "AuSn, Sn at 0.5 Å, Au at 1.8 Å", "bare_work_function_eV": 4.37}, "fit": "1 cell of AuSn(10-11) on 3 of TiC(100), with [1-210] along [001], in 28.1 Å² and 52 atoms; the film is strained by −0.2% and −3.6% in the plane and +2.9% along its normal", "values": {"work_of_separation_J_per_m2": 1.78, "shortest_distance_across_A": 2.22, "contact_potential_eV": -0.27}, "standard_errors": {}, "definitions": {"work_of_separation_J_per_m2": "The energy to part the interface into two relaxed slabs, with the film still strained.", "shortest_distance_across_A": "The shortest distance between an atom of the substrate and one of the film.", "contact_potential_eV": "The film's work function less the substrate's, on the bare faces that join."}, "search": ["the learned potential PET-MAD, with D3's dispersion, relaxed 32 placings of 2 pairs of endings, and has a work of separation of 2.07 J/m² for this one", "TiC ends, before relaxing and in one cell of its face, in TiC, TiC at 2.2 Å", "AuSn ends, before relaxing and in one cell of its face, in AuSn, Sn at 0.5 Å, Au at 1.8 Å"], "other_endings": ["in the same DFT with AuSn ending in Au, AuSn at 1.4 Å, Sn at 1.8 Å, which ranks 0.20 J/m² behind: contact potential +0.01 eV and work of separation 1.59 J/m²"], "bonding": "shortest distance across 2.22 Å (Sn–C, the film's atom first); contacts within 1.17 times their covalent radii and 0.7 Å of both atoms' shortest: Sn–C 7.1 per nm² at 2.22–2.34 Å, Au–C 3.6 per nm² at 2.24 Å", "structure": {"cell_A": [[3.059, 3.059, 0.0], [-6.118, 3.059, 0.0], [0.0, 0.0, 38.4]], "symbols": "Ti C Ti C Ti C Ti C Ti C Ti C Ti C Ti C Ti C Ti C Ti C Ti C Ti C Ti C Ti C Ti C Ti C Ti C Au Sn Au Sn Au Sn Au Sn Au Sn Au Sn Au Sn Au Sn", "substrate_atoms": 36, "positions_from_the_learned_potential_A": [[-1.53, 4.59, 7.35], [-3.06, 3.06, 7.25], [-3.06, 3.06, 9.44], [-1.53, 4.59, 9.42], [-1.53, 4.59, 11.58], [-3.06, 3.06, 11.57], [-3.06, 3.06, 13.73], [-1.53, 4.59, 13.75], [-1.53, 4.59, 15.87], [-3.05, 3.05, 15.92], [-3.05, 3.06, 17.94], [-1.53, 4.59, 18.1], [1.53, 1.53, 7.35], [3.06, 3.06, 7.25], [-0.0, 0.0, 9.44], [1.53, 1.53, 9.42], [1.53, 1.53, 11.58], [-3.06, 6.12, 11.57], [0.0, 0.0, 13.73], [-4.59, 4.59, 13.74], [1.53, 1.53, 15.87], [-3.06, 6.11, 15.9], [-0.0, 0.01, 17.95], [-4.58, 4.58, 18.01], [-1.53, 1.53, 7.35], [-0.0, 3.06, 7.25], [-0.0, 3.06, 9.44], [-1.53, 1.53, 9.42], [-1.53, 1.53, 11.58], [-0.0, 3.06, 11.57], [-0.0, 3.06, 13.73], [-1.53, 1.53, 13.75], [-1.53, 1.53, 15.88], [-0.0, 3.06, 15.92], [0.0, 3.06, 17.99], [-1.53, 1.53, 18.11], [-2.4, 2.37, 31.15], [-0.68, 0.66, 30.2], [-4.1, 4.08, 29.86], [-1.34, 4.37, 29.58], [0.4, 2.64, 28.28], [-4.01, 4.0, 26.89], [-1.22, 4.26, 26.68], [-1.49, 1.47, 26.44], [-2.83, 5.87, 25.08], [-1.08, 4.13, 23.81], [-1.36, 1.35, 23.53], [1.41, 1.64, 23.15], [-2.95, 2.94, 21.94], [-1.31, 1.31, 20.42], [1.44, 1.61, 20.24], [-1.74, 4.78, 20.31]], "relaxed_positions_A": [[-1.53, 4.59, 7.35], [-3.06, 3.06, 7.25], [-3.06, 3.06, 9.44], [-1.53, 4.59, 9.42], [-1.53, 4.59, 11.58], [-3.06, 3.06, 11.57], [-3.06, 3.06, 13.72], [-1.53, 4.59, 13.75], [-1.52, 4.58, 15.85], [-3.05, 3.05, 15.92], [-3.06, 3.06, 17.95], [-1.52, 4.58, 18.11], [1.53, 1.53, 7.35], [3.06, 3.06, 7.25], [-0.0, 0.0, 9.44], [1.53, 1.53, 9.42], [1.53, 1.53, 11.58], [-3.06, 6.12, 11.57], [0.0, -0.0, 13.73], [-4.59, 4.59, 13.74], [1.53, 1.53, 15.86], [-3.06, 6.11, 15.91], [0.0, -0.0, 17.95], [-4.58, 4.58, 18.02], [-1.53, 1.53, 7.35], [-0.0, 3.06, 7.25], [-0.0, 3.06, 9.44], [-1.53, 1.53, 9.42], [-1.53, 1.53, 11.58], [-0.0, 3.06, 11.57], [-0.0, 3.06, 13.73], [-1.53, 1.53, 13.75], [-1.53, 1.53, 15.86], [0.0, 3.06, 15.93], [0.01, 3.05, 17.98], [-1.53, 1.53, 18.12], [-2.42, 2.43, 31.15], [-0.7, 0.72, 30.2], [-4.13, 4.15, 29.85], [-1.36, 4.44, 29.58], [0.37, 2.7, 28.28], [-4.04, 4.06, 26.89], [-1.25, 4.33, 26.68], [-1.51, 1.53, 26.44], [-2.86, 5.93, 25.08], [-1.12, 4.18, 23.81], [-1.42, 1.42, 23.55], [1.38, 1.68, 23.19], [-2.98, 2.98, 21.91], [-1.32, 1.29, 20.45], [1.42, 1.61, 20.25], [-1.74, 4.8, 20.32]], "largest_force_eV_per_A": 0.013}, "notes_on_the_results": {"known_limit": "Where a line on other endings gives only their values, their warnings weren't printed. Such an ending may have a field, charge in its bands, next to no gap or rearranged atoms, as about half of those in a test of junctions did. "}, "run_times": ["structure search with the learned potential PET-MAD and D3 (52 atoms): 110 s on 16 vCPUs (AMD EPYC).", "r²SCAN+rVV10 relaxation of a slab in our DFT code, 5 runs (16 to 52 atoms): 29 to 184 s each on 16 vCPUs (AMD EPYC, Intel Xeon).", "r²SCAN+rVV10 single point of a slab in our DFT code, 5 runs (16 to 52 atoms): 16 to 113 s each on 16 vCPUs (AMD EPYC, Intel Xeon)."]}